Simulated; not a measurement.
{"formula": "BaRu2As2", "space_group": "I4/mmm", "property": "surface energy and work function", "of": {"face": "(0 0 1)", "termination": "half a plane of Ba, with As at 1.87 Å beneath it as cut"}, "method": {"name": "r²SCAN on a slab", "program": "dft", "known_error": "In our r²SCAN tests, work functions were 0.2 eV too low on average and up to 0.7 (37 faces of 16 crystals), and five elements' mean surface energies within 21% of measurement; compounds' are untested."}, "notes": ["Those differ slightly, which adds to the error of any difference between the runs, and can by itself fail a check.", "The surface stress is rough: in our test on one face of a metal, it went from 0.8 to 1.9 N/m with the mesh and the thickness.", "The cut leaves half of one plane on each side, and a face that ends in a whole plane can have very different values.", "The cut breaks 23.1 Ba–As (3.49 Å) bonds per nm², for the two new faces together.", "The slab is bare and stoichiometric. A learned potential (PET-OMat) chose its cut and starting positions, from which r²SCAN relaxed it. A reconstruction may have been missed, and no other thickness was tried."], "caution": "Some of these results are doubtful; see the notes after them.", "structure": {"cell": {"a": 4.163, "c": 12.396}, "sites": [["Ba", "2a", 0, 0, 0], ["Ru", "4d", 0, 0.5, 0.25], ["As", "4e", 0, 0, 0.349]], "relaxed_in": "r²SCAN", "starting_structure": "a calculated one from the Materials Project", "slab": {"atoms": 30, "thickness_A": 18.6, "surface_cell": {"a": 5.89, "b": 5.89, "gamma": 90.0}}}, "values": {"surface_energy_J_per_m2": 0.69, "work_function_eV": 1.29, "tensile_surface_stress_averaged_over_directions_N_per_m": 0.6, "outer_atoms_move_out_from_slab_middle_A": {"Ba": -0.43}}, "ground_state": {"method": "r²SCAN", "program": "dft", "energy_above_hull_meV_per_atom": 0, "magnetic_order": "none"}, "notes_on_the_results": {"notes": ["A work function as low as this is doubtful, and the real one is probably higher."]}, "run_times": {"this_property": ["The learned potential PET-OMat, first guess at the structure, which DFT may not use (5 atoms): 9 s on 4 vCPUs (AMD EPYC).", "The learned potential PET-OMat, screening and relaxations of candidate slabs, 3 runs (at most 112 atoms): from 26 s (1 face) to 70 s (12 faces) on 16 vCPUs, summing to 2.0 min.", "r²SCAN relaxation in a fixed cell, 4 runs (cell with vacuum): from 38 s (20 atoms, 81 k-points, 5 steps) to 77 s (40 atoms, 30 k-points, 5 steps) on 16 vCPUs (AMD EPYC), summing to 3.3 min.", "r²SCAN single point (30 atoms, 100 k-points, cell with vacuum): 87 s on 16 vCPUs (AMD EPYC).", "r²SCAN single point, 5 runs: from 32 s (10 atoms, 1,100 k-points) to 79 s (40 atoms, 56 k-points, cell with vacuum) on 16 vCPUs (AMD EPYC), summing to 4.2 min.", "r²SCAN single point, 2 runs (5 atoms): 76 s (1,768 k-points) and 86 s (1,794 k-points) on 4 vCPUs (AMD EPYC).", "Together these used 3.1 vCPU-hours.", "These runs were for 4 cuts of its faces together."]}}